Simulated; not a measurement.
{"formula": "Cu2InAlS4", "space_group": "I-42m", "property": "surface energy and band edges", "of": {"face": "(0 0 1)", "termination": "half a plane of Cu, with 2 S at 1.28 Å beneath it as cut"}, "method": {"name": "r²SCAN on a slab, with HSE06 for the band edges that are marked so", "program": "dft", "known_error": "In our tests on ten faces, ionisation energies were on average 0.4 eV off in HSE06 and 0.8 in r²SCAN, and up to 1.1 and 1.7 too low (MgO), and seven faces' affinities 0.3 and 0.4 eV off on average, and up to 0.9 and 1.2; the surface energy is untested."}, "notes": ["The cut leaves half of one plane on each side, and a face that ends in a whole plane can have very different values.", "The cut breaks 13.6 Cu–S (2.31 Å) bonds per nm², for the two new faces together.", "The slab is bare and stoichiometric. A learned potential (PET-OMat) chose its cut and starting positions, from which r²SCAN relaxed it, with its middle held. A reconstruction may have been missed.", "The remaining notes are on the crystal's structure and ground state.", "r²SCAN puts Cu's and Ag's filled d levels too high, so such a compound's gap is typically 0.6 to 1.1 eV too narrow, and can close."], "caution": "Some of these results are doubtful; see the notes after them.", "structure": {"cell": {"a": 5.416, "c": 10.739}, "sites": [["Cu", "4d", 0, 0.5, 0.25], ["In", "2a", 0, 0, 0], ["Al", "2b", 0, 0, 0.5], ["S", "8i", 0.2325, 0.2325, 0.3689]], "relaxed_in": "r²SCAN", "starting_structure": "a calculated one from the Alexandria database", "slab": {"atoms": 32, "thickness_A": 21.5, "surface_cell": {"a": 5.42, "b": 5.42, "gamma": 90.0}}}, "values": {"surface_energy_J_per_m2": 0.39, "ionisation_energy_eV": 4.89, "electron_affinity_eV": 4.0, "ionisation_energy_hse06_eV": 5.54, "electron_affinity_hse06_eV": 3.78, "gap_at_face_eV": 0.89, "tensile_surface_stress_averaged_over_directions_N_per_m": -0.1, "outer_atoms_move_out_from_slab_middle_A": {"Cu": -1.04}}, "ground_state": {"method": "r²SCAN", "program": "dft", "energy_above_hull_meV_per_atom": 4, "magnetic_order": "none"}, "notes_on_the_results": {"notes": ["Relaxing moves Cu atoms by up to 1.0 Å, so the values are of a face that has rearranged, and may no longer end as it was cut."]}, "run_times": {"this_property": ["The learned potential PET-OMat, first guess at the structure, which DFT may not use (8 atoms): 8 s on 4 vCPUs (AMD EPYC).", "The learned potential PET-OMat, screening and relaxations of candidate slabs, 3 runs (at most 128 atoms): from 52 s (1 face) to 5.0 min (13 faces) on 16 vCPUs, summing to 7.2 min.", "r²SCAN relaxation in a fixed cell, 6 runs (cell with vacuum): from 17 s (32 atoms, 25 k-points, 2 steps) to 82 s (72 atoms, 10 k-points, 6 steps) on 16 vCPUs (AMD EPYC), summing to 3.9 min.", "r²SCAN single point, 6 runs: from 18 s (8 atoms, 252 k-points) to 47 s (24 atoms, 36 k-points, cell with vacuum) on 4 vCPUs (AMD EPYC), summing to 2.6 min.", "r²SCAN single point, 6 runs (cell with vacuum): from 19 s (32 atoms, 18 k-points) to 81 s (72 atoms, 12 k-points) on 16 vCPUs (AMD EPYC), summing to 4.0 min.", "r²SCAN single point with band energies, 3 runs (cell with vacuum): from 38 s (32 atoms, 36 k-points, bands at 28 k-points) to 2.7 min (72 atoms, 12 k-points, bands at 18 k-points) on 16 vCPUs, summing to 5.1 min.", "r²SCAN single point with band energies, 2 runs (8 atoms, bands at 1 k-point): 7 s (5×5×5 k-mesh) and 7 s (147 k-points) on 4 vCPUs (AMD EPYC).", "HSE06 single point with band energies (8 atoms, 5×5×5 k-mesh, bands at 1 k-point): 26 s on 16 vCPUs (AMD EPYC).", "HSE06 single point, 3 runs (cell with vacuum): from 3.3 min (24 atoms, 9 k-points) to 2.0 h (48 atoms, 6 k-points) on 16 vCPUs (AMD EPYC), summing to 2.2 h.", "Together these used 41 vCPU-hours.", "These runs were for 3 cuts of its faces together."]}}